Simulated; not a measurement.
{"formula": "Ca6Sb2AsP", "space_group": "P2_1/c", "property": "infrared spectrum", "method": {"name": "r²SCAN+rVV10, from the harmonic vibrations at Γ and the Born charges, with the response to a field in r²SCAN", "program": "dft", "known_error": "In our tests of r²SCAN on 200 measured infrared and Raman lines of 41 crystals, half of the frequencies were within 1.6% and nine in ten within 7%, soft ones worst, but no intensity was compared with a measurement."}, "notes": ["By symmetry, the optical modes are 12Ag + 12Bg, seen in Raman spectra alone; and 17Au + 16Bu, seen in infrared spectra alone.", "Only a few kinds of bond are examined in naming a mode's motion, so it may also stretch others.", "The lines are at their harmonic, transverse frequencies. Stability away from Γ wasn't calculated. Intensities are areas, averaged over directions and for a mole of the formula as it's written. A relative one has the largest as 100, and is null where symmetry forbids the line. Brackets give the direction of the field that is absorbed. Only the main shares of the kinetic energy are given.", "The values leave out spin–orbit coupling.", "The remaining notes are on the crystal's structure and ground state.", "The gap in r²SCAN+rVV10 is typically 20 to 30% too narrow, by our tests."], "caution": "Some of these results are doubtful; see the notes after them.", "structure": {"cell": {"a": 7.446, "b": 7.862, "c": 12.933, "beta": 125.13}, "sites": [["Ca", "4e", 0.1357, 0.1926, 0.4413], ["Ca", "4e", 0.251, 0.6976, 0.4402], ["Ca", "4e", 0.3712, 0.0525, 0.2526], ["Sb", "4e", 0.2296, 0.0696, 0.7498], ["As", "2a", 0, 0, 0], ["P", "2d", 0.5, 0, 0.5]], "relaxed_in": "r²SCAN+rVV10", "starting_structure": "a calculated one from the Alexandria database"}, "values": {"infrared_active_lines": 33, "strongest_line_cm-1": 285, "its_intensity_km_per_mol": 551, "total_intensity_km_per_mol": 3966, "highest_polar_longitudinal_frequency_cm-1": 321, "lines": [{"frequency_cm-1": 37, "symmetry": "Au (∥ b)", "relative_intensity": 0, "raman_active": false, "kinetic_energy": "Sb 50%, Ca 45%"}, {"frequency_cm-1": 56, "symmetry": "Bu (⊥ b)", "relative_intensity": 52, "raman_active": false, "kinetic_energy": "Ca 69%, Sb 24%"}, {"frequency_cm-1": 57, "symmetry": "Bg", "relative_intensity": null, "raman_active": true, "kinetic_energy": "Ca 53%, Sb 47%"}, {"frequency_cm-1": 65, "symmetry": "Au (∥ b)", "relative_intensity": 11, "raman_active": false, "kinetic_energy": "Sb 60%, Ca 29%"}, {"frequency_cm-1": 66, "symmetry": "Ag", "relative_intensity": null, "raman_active": true, "kinetic_energy": "Sb 62%, Ca 38%"}, {"frequency_cm-1": 68, "symmetry": "Bg", "relative_intensity": null, "raman_active": true, "kinetic_energy": "Sb 82%, Ca 18%"}, {"frequency_cm-1": 69, "symmetry": "Ag", "relative_intensity": null, "raman_active": true, "kinetic_energy": "Sb 66%, Ca 34%"}, {"frequency_cm-1": 70, "symmetry": "Bu (⊥ b)", "relative_intensity": 0, "raman_active": false, "kinetic_energy": "Sb 58%, Ca 32%"}, {"frequency_cm-1": 73, "symmetry": "Ag", "relative_intensity": null, "raman_active": true, "kinetic_energy": "Ca 57%, Sb 43%"}, {"frequency_cm-1": 79, "symmetry": "Au (∥ b)", "relative_intensity": 0, "raman_active": false, "kinetic_energy": "Ca 57%, Sb 41%"}, {"frequency_cm-1": 83, "symmetry": "Bg", "relative_intensity": null, "raman_active": true, "kinetic_energy": "Ca 66%, Sb 34%"}, {"frequency_cm-1": 91, "symmetry": "Bu (⊥ b)", "relative_intensity": 38, "raman_active": false, "kinetic_energy": "Ca 66%, Sb 28%"}, {"frequency_cm-1": 91, "symmetry": "Au (∥ b)", "relative_intensity": 0, "raman_active": false, "kinetic_energy": "As 51%, Ca 34%"}, {"frequency_cm-1": 91, "symmetry": "Bu (⊥ b)", "relative_intensity": 10, "raman_active": false, "kinetic_energy": "As 38%, Ca 31%, Sb 23%"}, {"frequency_cm-1": 96, "symmetry": "Au (∥ b)", "relative_intensity": 1, "raman_active": false, "kinetic_energy": "Ca 51%, As 37%"}, {"frequency_cm-1": 101, "symmetry": "Bg", "relative_intensity": null, "raman_active": true, "kinetic_energy": "Sb 66%, Ca 34%"}, {"frequency_cm-1": 102, "symmetry": "Ag", "relative_intensity": null, "raman_active": true, "kinetic_energy": "Ca 67%, Sb 33%"}, {"frequency_cm-1": 107, "symmetry": "Ag", "relative_intensity": null, "raman_active": true, "kinetic_energy": "Sb 67%, Ca 33%"}, {"frequency_cm-1": 109, "symmetry": "Au (∥ b)", "relative_intensity": 14, "raman_active": false, "kinetic_energy": "Ca 47%, Sb 38%"}, {"frequency_cm-1": 109, "symmetry": "Bu (⊥ b)", "relative_intensity": 3, "raman_active": false, "kinetic_energy": "Ca 49%, As 26%, Sb 22%"}, {"frequency_cm-1": 113, "symmetry": "Au (∥ b)", "relative_intensity": 3, "raman_active": false, "kinetic_energy": "Ca 56%, As 17%"}, {"frequency_cm-1": 115, "symmetry": "Bg", "relative_intensity": null, "raman_active": true, "kinetic_energy": "Ca 69%, Sb 31%"}, {"frequency_cm-1": 118, "symmetry": "Au (∥ b)", "relative_intensity": 6, "raman_active": false, "kinetic_energy": "Ca 84%"}, {"frequency_cm-1": 120, "symmetry": "Bu (⊥ b)", "relative_intensity": 13, "raman_active": false, "kinetic_energy": "Ca 46%, As 37%"}, {"frequency_cm-1": 121, "symmetry": "Ag", "relative_intensity": null, "raman_active": true, "kinetic_energy": "Ca 95%"}, {"frequency_cm-1": 138, "symmetry": "Bu (⊥ b)", "relative_intensity": 14, "raman_active": false, "kinetic_energy": "Ca 67%"}, {"frequency_cm-1": 146, "symmetry": "Bg", "relative_intensity": null, "raman_active": true, "kinetic_energy": "Ca 89%"}, {"frequency_cm-1": 149, "symmetry": "Au (∥ b)", "relative_intensity": 1, "raman_active": false, "kinetic_energy": "Ca 63%, As 23%"}, {"frequency_cm-1": 154, "symmetry": "Bg", "relative_intensity": null, "raman_active": true, "kinetic_energy": "Ca 83%, Sb 17%"}, {"frequency_cm-1": 154, "symmetry": "Bu (⊥ b)", "relative_intensity": 34, "raman_active": false, "kinetic_energy": "Ca 69%, As 16%"}, {"frequency_cm-1": 164, "symmetry": "Bu (⊥ b)", "relative_intensity": 29, "raman_active": false, "kinetic_energy": "Ca 50%, Sb 26%"}, {"frequency_cm-1": 166, "symmetry": "Au (∥ b)", "relative_intensity": 12, "raman_active": false, "kinetic_energy": "Ca 59%, Sb 19%"}, {"frequency_cm-1": 171, "symmetry": "Ag", "relative_intensity": null, "raman_active": true, "kinetic_energy": "Ca 98%"}, {"frequency_cm-1": 174, "symmetry": "Au (∥ b)", "relative_intensity": 65, "raman_active": false, "kinetic_energy": "Ca 84%"}, {"frequency_cm-1": 175, "symmetry": "Ag", "relative_intensity": null, "raman_active": true, "kinetic_energy": "Ca 87%"}, {"frequency_cm-1": 179, "symmetry": "Ag", "relative_intensity": null, "raman_active": true, "kinetic_energy": "Ca 93%"}, {"frequency_cm-1": 181, "symmetry": "Bu (⊥ b)", "relative_intensity": 10, "raman_active": false, "kinetic_energy": "Ca 93%"}, {"frequency_cm-1": 191, "symmetry": "Bg", "relative_intensity": null, "raman_active": true, "kinetic_energy": "Ca 90%"}, {"frequency_cm-1": 199, "symmetry": "Bg", "relative_intensity": null, "raman_active": true, "kinetic_energy": "Ca 100%", "motion": "stretches Ca–As and Ca–P"}, {"frequency_cm-1": 201, "symmetry": "Ag", "relative_intensity": null, "raman_active": true, "kinetic_energy": "Ca 99%", "motion": "stretches Ca–As and Ca–P"}, {"frequency_cm-1": 205, "symmetry": "Ag", "relative_intensity": null, "raman_active": true, "kinetic_energy": "Ca 100%", "motion": "stretches Ca–As and Ca–P"}, {"frequency_cm-1": 207, "symmetry": "Bu (⊥ b)", "relative_intensity": 17, "raman_active": false, "kinetic_energy": "Ca 55%, As 30%", "motion": "stretches Ca–As"}, {"frequency_cm-1": 209, "symmetry": "Au (∥ b)", "relative_intensity": 6, "raman_active": false, "kinetic_energy": "Ca 46%, As 36%, P 16%", "motion": "stretches Ca–As"}, {"frequency_cm-1": 212, "symmetry": "Bg", "relative_intensity": null, "raman_active": true, "kinetic_energy": "Ca 100%"}, {"frequency_cm-1": 212, "symmetry": "Bu (⊥ b)", "relative_intensity": 18, "raman_active": false, "kinetic_energy": "Ca 44%, As 35%, P 21%", "motion": "stretches Ca–As"}, {"frequency_cm-1": 214, "symmetry": "Au (∥ b)", "relative_intensity": 4, "raman_active": false, "kinetic_energy": "Ca 49%, As 35%, P 16%", "motion": "stretches Ca–As"}, {"frequency_cm-1": 222, "symmetry": "Bu (⊥ b)", "relative_intensity": 11, "raman_active": false, "kinetic_energy": "As 42%, Ca 41%, P 16%", "motion": "stretches Ca–As"}, {"frequency_cm-1": 234, "symmetry": "Au (∥ b)", "relative_intensity": 0, "raman_active": false, "kinetic_energy": "Ca 52%, As 41%", "motion": "stretches Ca–As"}, {"frequency_cm-1": 239, "symmetry": "Bg", "relative_intensity": null, "raman_active": true, "kinetic_energy": "Ca 98%", "motion": "stretches Ca–As and Ca–P"}, {"frequency_cm-1": 259, "symmetry": "Bg", "relative_intensity": null, "raman_active": true, "kinetic_energy": "Ca 100%", "motion": "stretches Ca–As and Ca–P"}, {"frequency_cm-1": 264, "symmetry": "Ag", "relative_intensity": null, "raman_active": true, "kinetic_energy": "Ca 100%", "motion": "stretches Ca–As and Ca–P"}, {"frequency_cm-1": 269, "symmetry": "Bu (⊥ b)", "relative_intensity": 41, "raman_active": false, "kinetic_energy": "P 58%, Ca 40%", "motion": "stretches Ca–P"}, {"frequency_cm-1": 273, "symmetry": "Au (∥ b)", "relative_intensity": 85, "raman_active": false, "kinetic_energy": "P 60%, Ca 38%", "motion": "stretches Ca–P"}, {"frequency_cm-1": 285, "symmetry": "Bu (⊥ b)", "relative_intensity": 100, "raman_active": false, "kinetic_energy": "P 66%, Ca 33%", "motion": "stretches Ca–P"}, {"frequency_cm-1": 285, "symmetry": "Au (∥ b)", "relative_intensity": 21, "raman_active": false, "kinetic_energy": "P 63%, Ca 35%", "motion": "stretches Ca–P"}, {"frequency_cm-1": 300, "symmetry": "Bu (⊥ b)", "relative_intensity": 77, "raman_active": false, "kinetic_energy": "P 67%, Ca 32%", "motion": "stretches Ca–P"}, {"frequency_cm-1": 305, "symmetry": "Au (∥ b)", "relative_intensity": 20, "raman_active": false, "kinetic_energy": "P 72%, Ca 28%", "motion": "stretches Ca–P"}]}, "ground_state": {"method": "r²SCAN+rVV10", "program": "dft", "energy_above_hull_meV_per_atom": 13, "magnetic_order": "none"}, "notes_on_the_results": {"notes": ["The second strongest line, at 273 cm⁻¹, is 85% as strong as the strongest, so a small error could make them change places.", "The Born charges, as means over directions and each element's atoms, are 2.13 for Ca, −3.11 for Sb, −3.19 for As and −3.36 for P. A line's dipole needn't follow from the mean Born charges, since their principal values run from 1.62 to 2.45 for Ca."]}, "run_times": {"this_property": ["r²SCAN+rVV10 finite-difference Γ-point phonons with their ground state (20 atoms, 36 k-points): 3.4 min on 16 vCPUs (AMD EPYC).", "r²SCAN DFPT permittivity and Born charges with their ground state (20 atoms, 36 k-points, further k-points of its own for the field's response): 88 s on 16 vCPUs (AMD EPYC).", "Together these used 77 vCPU-minutes."]}}